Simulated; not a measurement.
{"series": "Core levels after adsorption of HfCl4 on the bare (100) faces of cubic nitrides and carbides", "what_changes": "the compound", "about": "These values are gathered from the members' own records, and the series may have further members that aren't given here. A pair of members is compared in the methods that have both. The methods disagree on it if two put it in opposite orders, each by more than any stated margin, and it's otherwise too close to tell if one is within that margin. Signs are counted likewise. A percentage is null where the mean size is within the margin. Agreement between methods doesn't show that they're right.", "quantities": [{"quantity": "Hf 4f7/2 binding energy from the Fermi level, in eV", "methods_and_checks": ["Plane-wave PAW DFT in VASP 6.6.1, as the difference of total energies with and without a core hole, corrected on a surface for the hole's periodic images. Each functional takes the same structure, which r²SCAN+rVV10 in our DFT code relaxed, mostly from a learned potential's proposal. Each element's binding energies are tied to one measured line, so the functionals' agreement on their size shows little, and it's their changes between members that test them. The runs have a frozen core, and on our test molecules r²SCAN's 2p shifts of Al, Si, P and S were on average 6 to 7% larger than all-electron PySCF's, by up to 0.6 eV, and some metals' were off by as large a share or more. A small shift whose initial- and final-state parts nearly cancel can be off by a larger one. A member with unlike atoms of an element gives the sort that its note names. Unless the quantity names an element, that atom can be of another element from one member to the next, as the one that binds comes first. Outside metals each face has its own zero, its vacuum level, so a change of binding energy between faces includes that of their potentials, and spectra wouldn't show it as it stands. Members can differ in their site and coverage, and their own records have the known errors."], "members": [{"member": "bare TiN(100)", "note": "4f7/2 of Hf in HfCl4, bonded to 4 Cl, and to N of the surface; its sort is unchecked against measurements", "r²SCAN": 16.02, "RPBE": 15.83, "PBEsol": 15.74}, {"member": "bare cubic TaN(100), distorted", "note": "4f7/2 of Hf in HfCl4, bonded to 4 Cl, and to N of the surface; its own record has a doubt; its sort is unchecked against measurements. Here the slab is probably too thin or too distorted, so Ta's lines may be off by 0.8 eV, which can be most of a shift, and others are less sure.", "r²SCAN": 15.65, "RPBE": 15.52, "PBEsol": 15.45}], "agreement": {"margin": 0.1, "all methods": {"on_each_member's_sign": {"agree": 2, "disagree": 0}, "on_each_pair's_order": {"agree": 1, "disagree": 0}}, "RPBE against r²SCAN": {"on_each_member's_sign": {"agree": 2, "disagree": 0}, "on_each_pair's_order": {"agree": 1, "disagree": 0}, "mean_difference": -0.16, "mean_absolute_difference_as_percent_of_the_mean_size": 1.0, "mean_absolute_difference_in_changes_between_members_as_percent_of_their_mean_size": 16.2}, "PBEsol against r²SCAN": {"on_each_member's_sign": {"agree": 2, "disagree": 0}, "on_each_pair's_order": {"agree": 1, "disagree": 0}, "mean_difference": -0.24, "mean_absolute_difference_as_percent_of_the_mean_size": 1.5, "mean_absolute_difference_in_changes_between_members_as_percent_of_their_mean_size": 21.6}}}, {"quantity": "shift from free HfCl4's Hf bonded to 4 Cl, in eV", "methods_and_checks": ["Plane-wave PAW DFT in VASP 6.6.1, as the difference of total energies with and without a core hole, corrected on a surface for the hole's periodic images. Each functional takes the same structure, which r²SCAN+rVV10 in our DFT code relaxed, mostly from a learned potential's proposal. Each element's binding energies are tied to one measured line, so the functionals' agreement on their size shows little, and it's their changes between members that test them. The runs have a frozen core, and on our test molecules r²SCAN's 2p shifts of Al, Si, P and S were on average 6 to 7% larger than all-electron PySCF's, by up to 0.6 eV, and some metals' were off by as large a share or more. A small shift whose initial- and final-state parts nearly cancel can be off by a larger one. A member with unlike atoms of an element gives the sort that its note names. Unless the quantity names an element, that atom can be of another element from one member to the next, as the one that binds comes first. Outside metals each face has its own zero, its vacuum level, so a change of binding energy between faces includes that of their potentials, and spectra wouldn't show it as it stands. Members can differ in their site and coverage, and their own records have the known errors."], "members": [{"member": "bare TiN(100)", "note": "4f7/2 of Hf in HfCl4, bonded to 4 Cl, and to N of the surface; counted from free HfCl4's Hf bonded to 4 Cl; its sort is unchecked against measurements", "r²SCAN": -5.54, "RPBE": -5.46, "PBEsol": -5.24}, {"member": "bare cubic TaN(100), distorted", "note": "4f7/2 of Hf in HfCl4, bonded to 4 Cl, and to N of the surface; counted from free HfCl4's Hf bonded to 4 Cl; its own record has a doubt; its sort is unchecked against measurements. Here the slab is probably too thin or too distorted, so Ta's lines may be off by 0.8 eV, which can be most of a shift, and others are less sure.", "r²SCAN": -5.34, "RPBE": -5.22, "PBEsol": -4.94}], "agreement": {"margin": 0.1, "all methods": {"on_each_member's_sign": {"agree": 2, "disagree": 0}, "on_each_pair's_order": {"agree": 1, "disagree": 0}}, "RPBE against r²SCAN": {"on_each_member's_sign": {"agree": 2, "disagree": 0}, "on_each_pair's_order": {"agree": 1, "disagree": 0}, "mean_difference": 0.1, "mean_absolute_difference_as_percent_of_the_mean_size": 1.8, "mean_absolute_difference_in_changes_between_members_as_percent_of_their_mean_size": 20.0}, "PBEsol against r²SCAN": {"on_each_member's_sign": {"agree": 2, "disagree": 0}, "on_each_pair's_order": {"agree": 1, "disagree": 0}, "mean_difference": 0.35, "mean_absolute_difference_as_percent_of_the_mean_size": 6.4, "mean_absolute_difference_in_changes_between_members_as_percent_of_their_mean_size": 50.0}}}, {"quantity": "Cl 2p3/2 binding energy from the Fermi level, in eV", "methods_and_checks": ["Plane-wave PAW DFT in VASP 6.6.1, as the difference of total energies with and without a core hole, corrected on a surface for the hole's periodic images. Each functional takes the same structure, which r²SCAN+rVV10 in our DFT code relaxed, mostly from a learned potential's proposal. Each element's binding energies are tied to one measured line, so the functionals' agreement on their size shows little, and it's their changes between members that test them. The runs have a frozen core, and on our test molecules r²SCAN's 2p shifts of Al, Si, P and S were on average 6 to 7% larger than all-electron PySCF's, by up to 0.6 eV, and some metals' were off by as large a share or more. A small shift whose initial- and final-state parts nearly cancel can be off by a larger one. A member with unlike atoms of an element gives the sort that its note names. Unless the quantity names an element, that atom can be of another element from one member to the next, as the one that binds comes first. Outside metals each face has its own zero, its vacuum level, so a change of binding energy between faces includes that of their potentials, and spectra wouldn't show it as it stands. Members can differ in their site and coverage, and their own records have the known errors."], "members": [{"member": "bare TiN(100)", "note": "2p3/2 of Cl in HfCl4, bonded to Hf, and to Ti of the surface; its sort is unchecked against measurements", "r²SCAN": 199.68, "RPBE": 199.61, "PBEsol": 199.58}, {"member": "bare cubic TaN(100), distorted", "note": "2p3/2 of Cl in HfCl4, bonded to Hf, and to Ta of the surface; its own record has a doubt; its sort is unchecked against measurements. Here the slab is probably too thin or too distorted, so Ta's lines may be off by 0.8 eV, which can be most of a shift, and others are less sure.", "r²SCAN": 199.91, "RPBE": 199.86, "PBEsol": 199.84}], "agreement": {"margin": 0.1, "all methods": {"on_each_member's_sign": {"agree": 2, "disagree": 0}, "on_each_pair's_order": {"agree": 1, "disagree": 0}}, "RPBE against r²SCAN": {"on_each_member's_sign": {"agree": 2, "disagree": 0}, "on_each_pair's_order": {"agree": 1, "disagree": 0}, "mean_difference": -0.06, "mean_absolute_difference_as_percent_of_the_mean_size": 0.0, "mean_absolute_difference_in_changes_between_members_as_percent_of_their_mean_size": 8.7}, "PBEsol against r²SCAN": {"on_each_member's_sign": {"agree": 2, "disagree": 0}, "on_each_pair's_order": {"agree": 1, "disagree": 0}, "mean_difference": -0.085, "mean_absolute_difference_as_percent_of_the_mean_size": 0.0, "mean_absolute_difference_in_changes_between_members_as_percent_of_their_mean_size": 13.0}}}, {"quantity": "shift from free HfCl4's Cl bonded to Hf, in eV", "methods_and_checks": ["Plane-wave PAW DFT in VASP 6.6.1, as the difference of total energies with and without a core hole, corrected on a surface for the hole's periodic images. Each functional takes the same structure, which r²SCAN+rVV10 in our DFT code relaxed, mostly from a learned potential's proposal. Each element's binding energies are tied to one measured line, so the functionals' agreement on their size shows little, and it's their changes between members that test them. The runs have a frozen core, and on our test molecules r²SCAN's 2p shifts of Al, Si, P and S were on average 6 to 7% larger than all-electron PySCF's, by up to 0.6 eV, and some metals' were off by as large a share or more. A small shift whose initial- and final-state parts nearly cancel can be off by a larger one. A member with unlike atoms of an element gives the sort that its note names. Unless the quantity names an element, that atom can be of another element from one member to the next, as the one that binds comes first. Outside metals each face has its own zero, its vacuum level, so a change of binding energy between faces includes that of their potentials, and spectra wouldn't show it as it stands. Members can differ in their site and coverage, and their own records have the known errors."], "members": [{"member": "bare TiN(100)", "note": "2p3/2 of Cl in HfCl4, bonded to Hf, and to Ti of the surface; counted from free HfCl4's Cl bonded to Hf; its sort is unchecked against measurements", "r²SCAN": -3.74, "RPBE": -3.79, "PBEsol": -3.65}, {"member": "bare cubic TaN(100), distorted", "note": "2p3/2 of Cl in HfCl4, bonded to Hf, and to Ta of the surface; counted from free HfCl4's Cl bonded to Hf; its own record has a doubt; its sort is unchecked against measurements. Here the slab is probably too thin or too distorted, so Ta's lines may be off by 0.8 eV, which can be most of a shift, and others are less sure.", "r²SCAN": -2.94, "RPBE": -2.98, "PBEsol": -2.81}], "agreement": {"margin": 0.1, "all methods": {"on_each_member's_sign": {"agree": 2, "disagree": 0}, "on_each_pair's_order": {"agree": 1, "disagree": 0}}, "RPBE against r²SCAN": {"on_each_member's_sign": {"agree": 2, "disagree": 0}, "on_each_pair's_order": {"agree": 1, "disagree": 0}, "mean_difference": -0.045, "mean_absolute_difference_as_percent_of_the_mean_size": 1.3, "mean_absolute_difference_in_changes_between_members_as_percent_of_their_mean_size": 1.2}, "PBEsol against r²SCAN": {"on_each_member's_sign": {"agree": 2, "disagree": 0}, "on_each_pair's_order": {"agree": 1, "disagree": 0}, "mean_difference": 0.11, "mean_absolute_difference_as_percent_of_the_mean_size": 3.3, "mean_absolute_difference_in_changes_between_members_as_percent_of_their_mean_size": 5.0}}}, {"quantity": "shift from the substrate's own line, of a surface atom that the species has changed, in eV", "methods_and_checks": ["Plane-wave PAW DFT in VASP 6.6.1, as the difference of total energies with and without a core hole, corrected on a surface for the hole's periodic images. Each functional takes the same structure, which r²SCAN+rVV10 in our DFT code relaxed, mostly from a learned potential's proposal. Each element's binding energies are tied to one measured line, so the functionals' agreement on their size shows little, and it's their changes between members that test them. The runs have a frozen core, and on our test molecules r²SCAN's 2p shifts of Al, Si, P and S were on average 6 to 7% larger than all-electron PySCF's, by up to 0.6 eV, and some metals' were off by as large a share or more. A small shift whose initial- and final-state parts nearly cancel can be off by a larger one. A member with unlike atoms of an element gives the sort that its note names. Unless the quantity names an element, that atom can be of another element from one member to the next, as the one that binds comes first. Outside metals each face has its own zero, its vacuum level, so a change of binding energy between faces includes that of their potentials, and spectra wouldn't show it as it stands. Members can differ in their site and coverage, and their own records have the known errors."], "members": [{"member": "bare TiN(100)", "note": "2p3/2 of surface Ti bonded to 5 N, and to Cl of the species; its sort is unchecked against measurements", "r²SCAN": 0.04, "RPBE": 0.02, "PBEsol": 0.03}, {"member": "bare cubic TaN(100), distorted", "note": "4f7/2 of surface Ta bonded to 5 N, and to Cl of the species; its own record has a doubt; its sort is unchecked against measurements. Here the slab is probably too thin or too distorted, so Ta's lines may be off by 0.8 eV, which can be most of a shift, and others are less sure.", "r²SCAN": -0.22, "RPBE": -0.22, "PBEsol": -0.21}], "agreement": {"margin": 0.1, "all methods": {"on_each_member's_sign": {"agree": 1, "disagree": 0, "too_close_to_tell": 1}, "on_each_pair's_order": {"agree": 1, "disagree": 0}}, "RPBE against r²SCAN": {"on_each_member's_sign": {"agree": 1, "disagree": 0, "too_close_to_tell": 1}, "on_each_pair's_order": {"agree": 1, "disagree": 0}, "mean_difference": -0.01, "mean_absolute_difference_as_percent_of_the_mean_size": 7.7, "mean_absolute_difference_in_changes_between_members_as_percent_of_their_mean_size": 7.7}, "PBEsol against r²SCAN": {"on_each_member's_sign": {"agree": 1, "disagree": 0, "too_close_to_tell": 1}, "on_each_pair's_order": {"agree": 1, "disagree": 0}, "mean_difference": 0.0, "mean_absolute_difference_as_percent_of_the_mean_size": 7.7, "mean_absolute_difference_in_changes_between_members_as_percent_of_their_mean_size": 7.7}}}]}